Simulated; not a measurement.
{"formula": "SrAgZn2", "space_group": "R3m", "property": "plasma frequency and Fermi velocity", "method": {"name": "r²SCAN", "program": "The DFT code and BoltzTraP2 26.3.1", "known_error": "In our tests on 28 metals, its plasma frequencies missed the measured ones by 13% in the median and were mostly too high, most of all in the magnets Fe and FeSn, at 1.7 and 2.6 times the measured."}, "notes": ["BoltzTraP2 interpolated the bands from 264 irreducible k-points. The sums over the Fermi surface are at 300 K, without spin–orbit coupling. The plasma frequency is Drude's, unscreened. All electrons are taken to have one mean free path λ, which isn't calculated. Correlations that make electrons heavier are left out."], "structure": {"cell": {"a": 4.464, "c": 16.394}, "sites": [["Sr", "3a", 0, 0, 0], ["Ag", "3a", 0, 0, 0.1952], ["Zn", "3a", 0, 0, 0.4942], ["Zn", "3a", 0, 0, 0.8047]], "relaxed_in": "r²SCAN", "starting_structure": "a calculated one from the Alexandria database"}, "values": {"plasma_frequency_eV": 6.08, "rms_fermi_velocity_1e5_m_per_s": 8.28, "resistivity_times_mean_free_path_1e-16_ohm_m2": 12.1, "lowest_plasma_frequency_eV": 3.44, "highest_plasma_frequency_eV": 7.04, "resistivity_times_mean_free_path_along_best_axis_1e-16_ohm_m2": 9.38, "resistivity_times_mean_free_path_along_worst_axis_1e-16_ohm_m2": 28.0}, "ground_state": {"method": "r²SCAN", "program": "dft", "energy_above_hull_meV_per_atom": 51, "magnetic_order": "none"}, "notes_on_the_results": {"notes": ["The plasma frequency is 7.04 eV in the ab plane and 3.44 along c, with a root mean square of 6.08. On their own k-mesh, these sums have 0.49 states per eV and atom at the Fermi level.", "The resistivity times λ is 9.38 × 10⁻¹⁶ Ω m² in the ab plane and 28.0 along c, with a harmonic mean of 12.1."]}, "run_times": {"this_property": ["r²SCAN single point with band energies, 3 runs (4 atoms, 675 k-points): from 16 s (bands at 98 k-points) to 39 s (bands at 320 k-points) on 4 vCPUs (AMD EPYC), summing to 77 s.", "BoltzTraP2, band interpolation and Boltzmann transport, 2 runs (4 atoms, 3 bands): 8 s (98 irreducible k-points) and 10 s (264 irreducible k-points) on 4 vCPUs (AMD EPYC).", "Together these used 6.3 vCPU-minutes."]}}